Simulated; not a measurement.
{"formula": "Ca2Ge3O8", "space_group": "C2/m", "property": "point defect", "of": {"defect": "F on O's site", "site": ["O", "4i", 0.3948, 0, 0.5387]}, "method": {"name": "r²SCAN supercell at one k-point, searched from several starting structures in PBEsol, corrected for its size, and set against HSE06's band edges", "program": "VASP 6.6.1, with our DFT code for the band edges and the permittivity, and pydefect 0.10.1 for the correction"}, "notes": ["The remaining notes are on the crystal's structure and ground state.", "The gap in r²SCAN is typically 20 to 30% too narrow, by our tests."], "caution": "Some of these results are doubtful; see the notes after them.", "structure": {"cell": {"a": 11.143, "b": 5.88, "c": 4.92, "beta": 110.17}, "sites": [["Ca", "4i", 0.2771, 0, 0.8354], ["Ge", "2a", 0, 0, 0], ["Ge", "4h", 0, 0.2642, 0.5], ["O", "4i", 0.0972, 0, 0.4031], ["O", "4i", 0.3948, 0, 0.5387], ["O", "8j", 0.0983, 0.2205, 0.8899]], "relaxed_in": "r²SCAN", "starting_structure": "a calculated one from the Open Quantum Materials Database"}, "values": {"host_band_gap_eV": 5.06, "stable_charges": null, "transition_levels": [{"charges": "+1/0", "above_valence_band_eV": null, "below_conduction_band_eV": null}, {"charges": "0/-1", "above_valence_band_eV": null, "below_conduction_band_eV": null}], "formation_energy_with_fermi_level_at_valence_band_top_eV": {"+1": -2.28, "0": null, "-1": 6.29}, "formation_energy_with_fermi_level_in_mid_gap_eV": 0.25, "growth_for_these_energies": {"favours_the_defect": "most", "chemical_potentials_from_elements_at_0_K_eV": {"F": -4.23, "O": -2.8}, "in_equilibrium_with": ["the phases into which the crystal would decompose, in its place", "elemental Ge", "solid CaGe₂O₅ from the Materials Project", "solid CaGeO₃ from the Materials Project", "solid CaF₂ from the Materials Project"]}, "unpaired_electrons": {"+1": 0, "0": 1, "-1": 0}}, "ground_state": {"method": "r²SCAN", "program": "our DFT code", "energy_above_hull_meV_per_atom": 18, "magnetic_order": "none"}, "notes_on_the_results": {"notes": ["Charges from +1 to −1 were calculated, in a supercell of 78 atoms whose images lie 9.8 Å apart. There, at one mean-value k-point, away from Γ, VASP relaxed 14 defect structures with PBEsol, and then, with r²SCAN, the best at each charge that the defect held. A relaxation stops, often at its first step in the second functional, once it is predicted to gain under 4 meV more in the first or 8 meV in the second, and that gain is counted. One that runs out of steps may have up to 50 meV left. The size correction (after Kumagai and Oba) uses a static permittivity of 8.2 to 12.4 by axis. Of three sites it is on the one that is lowest at a charge of +1, by 0.02 and 0.29 eV in PBEsol. Its other charges were started only there, and on another site its levels may differ.", "Aligned by the mean electrostatic potential, HSE06's valence-band top lies 0.85 eV below r²SCAN's, and its conduction-band bottom 0.35 eV above r²SCAN's, whose gap is 3.87 eV with the supercell's settings. Unless it is said below, a deep level stays put while those edges move, so its depth changes by that edge's shift.", "The charges' crossing (+1/−1) lies 4.28 eV above the valence-band top.", "At a charge of +1, it has 2 Ge at 2.06 Å and 1 Ca at 2.33 Å, where O had 2 Ge at 1.87 Å and 1 Ca at 2.27 Å. At a charge of −1, it has 1 Ge at 1.95 Å and 2 Ca at 2.25 to 2.61 Å, where O had 2 Ge at 1.87 Å and 1 Ca at 2.27 Å (of which 1 Ge is now 2.70 Å away), and lies 1.1 Å off the site. At a charge of 0 the defect has the localised electron. 40% of its orbital is on one Ge, with 45% in all on four O nearby. The Ge's 5 bonds to O, of 1.84 to 2.00 Å, lengthen by between 0.02 and 0.28 Å, and its bond to F, of 2.05 Å, lengthens by 0.54 Å. A bond breaks between one F and one Ge, which part from 2.05 to 2.60 Å.", "These energies put the crystal 18 meV per atom above its competing phases of other formulas, which is within the functional's error, so it is taken as level with them, which narrows the chemical potentials' range or fixes them.", "The following capture's numbers are only for information, and aren't settled, since the energy of one of its two charges isn't. At a charge of 0 the defect can capture a hole from the valence-band top, which frees 3.99 eV. The atoms then move, by 4.0 amu^½ Å in mass-weighted distance, and give 2.07 eV to phonons, so the emission peaks at 1.92 eV. Of that relaxation, 0.41 eV is the correction for the cell's size, mostly for the ions' polarisation beyond it. The motion and its forces are only those within the cell. By the forces that set off that motion, the phonons' mean energy is 54 meV, and so the Huang–Rhys factor is 39. That makes the band 0.79 eV wide at half its height in the cold, and 0.89 eV at 300 K. The two states' parabolas cross 0.44 eV up, which is the classical barrier to capture without light. Any error in HSE06's gap passes into these energies.", "At a charge of 0 the electron is loosely trapped. In our tests such ones came out up to 1.1 eV deeper than in HSE06, so that charge's energy and levels aren't settled.", "These numbers aren't settled, and are only for information. The charges that came out stable are +1, 0 and −1. With the Fermi level at the valence-band top, the formation energy came out at 1.71 eV at a charge of 0. A localised carrier's energy is from an orbital of the distorted cell without it, and moves with its band edge from r²SCAN to HSE06. Counted from the valence-band top, the runs put the level (+1/0) at 3.99 eV and the level (0/−1) at 4.58 eV.", "F₂ and O₂ are taken as no richer than at 1000 K and 1 bar, and all else is at 0 K. With the Fermi level less than 2.28 eV above the valence-band top its energy is below zero, so it would form until it had pushed the Fermi level back.", "Only the nearest neighbours are listed, so longer bonds may be left out. HSE06 often makes so wide a gap too narrow, by a few tenths of an eV or, in the widest, by over 2 eV, so levels may lie further from one edge or both than is given, and one just inside the true gap may be missed. The edges' error also passes into the formation energies of charged states, and of those with a shallow or localised carrier."], "on_the_method": {"known_error": "Twenty donors' levels were 0.15 eV from measured ones on average, but the seven deeper than 0.1 eV were 0.4 off and the worst 1.4; formation energies were 0.5 eV off for Schottky and Frenkel pairs, nearly all in halides, and a like calculation of neutral oxygen vacancies was 0.8 eV off."}}, "run_times": {"this_property": ["Our DFT code, r²SCAN single point (13 atoms, 60 k-points): 5 s on 4 vCPUs (Intel Xeon).", "Our DFT code, HSE06 single point with band energies (13 atoms, 32 k-points, bands at 4 k-points): 42 s on 16 vCPUs (AMD EPYC).", "Our DFT code, r²SCAN single point with band energies (13 atoms, 135 k-points, bands at 4 k-points): 11 s on 4 vCPUs (AMD EPYC).", "Our DFT code, r²SCAN DFPT Γ-point phonons, permittivity and Born charges with their ground state (13 atoms, 60 k-points, further k-points of its own for the field's response): 46 s on 4 vCPUs (Intel Xeon 6975P-C).", "pydefect, finite-size charge corrections, 16 runs: 2 to 5 s each on 4 vCPUs (AMD EPYC), summing to 42 s.", "Its runs, timed or not, include those on the perfect crystal, and any on an element, but not those behind its hull of competing phases."]}}